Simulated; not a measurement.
{"formula": "Rb2Sc2In2O7", "space_group": "P-31m", "property": "band gap", "method": {"name": "HSE06, without phonons or spin–orbit coupling, but for the values that name the coupling", "program": "dft", "known_error": "In our tests on crystals other than halides to which it gave 4 to 6 eV, HSE06 missed 14 measured band gaps by 0.4 eV on average, nearly always too narrow, and 28 edges of absorption by as much, either way."}, "values": {"band_gap_eV": 4.21, "gap_type": "direct", "valence_top_at": "Γ", "conduction_bottom_at": "Γ", "least_direct_gap_eV": 4.21, "band_gap_with_spin_orbit_eV": 4.2}, "structure": {"cell": {"a": 5.562, "c": 7.334}, "sites": [["Rb", "2c", "1/3", "2/3", 0], ["Sc", "2d", "1/3", "2/3", 0.5], ["In", "2e", 0, 0, 0.2774], ["O", "1a", 0, 0, 0], ["O", "6k", 0.3615, 0, 0.3412]], "relaxed_in": "r²SCAN", "starting_structure": "a calculated one, made by putting other elements into a structure from the Materials Project or the Crystallography Open Database and relaxing it with the learned potential PET-OMat"}, "ground_state": {"method": "r²SCAN", "program": "dft", "energy_above_hull_meV_per_atom": 30, "band_gap_eV": 3.23, "magnetic_order": "none"}, "notes_on_the_results": {"notes": ["The gap with spin–orbit coupling is HSE06's, less the 0.01 eV that the coupling takes from the gap in r²SCAN on this structure."]}, "run_times": {"this_property": ["HSE06 single point (13 atoms, 24 k-points): 6 s on 16 vCPUs (AMD EPYC).", "r²SCAN+SOC single point with band energies (13 atoms, 48 k-points, with a search for the band edges over many further k-points): 7 s on 16 vCPUs (Intel Xeon).", "Together these used 3.5 vCPU-minutes.", "Of these, the runs added for a study of the band edges with spin–orbit coupling (methods run: r²SCAN+SOC) used 1.9 vCPU-minutes.", "A calculation may also rest on runs that weren't added for it."]}}